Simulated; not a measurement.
{"film": "amorphous In–Ga oxide (In:Ga = 1:1)", "defect": "an oxygen vacancy", "method": "Plane-wave PAW DFT in VASP 6.6.1, with the potentials In_d, Ga_d_GW, Zn, O and H, at 450 eV, in a periodic amorphous cell of about 72 metal atoms, made self-consistent at the one k-point (¼, ¼, ¼). Each run begins with a rough one in PBEsol, which in a charged cell gives a BRMIX warning, as it starts from neutral atoms. Every run is a single point at a structure that r²SCAN relaxed in our DFT code, in a cell that a learned potential had quenched. A defect's structure is a minimum from a search about one site. It needn't be the lowest there, nor its charge the stable one. The cell has one defect for about 100 O, and a uniform background cancels any charge. Its O are matched to the perfect film's by the least movement, which also names any vacant site, and a distance from the defect is from the nearest of that site and its H. r²SCAN and LAK are meta-GGAs, and HSE06 is a screened hybrid. A quadrupole coupling, as NMR sees it, is C_Q = eQV_zz/h, where V_zz is the largest principal value in size of the electric field gradient at the nucleus, with the atoms at rest and no spin. η is that tensor's asymmetry, from 0 to 1, and near 1 the sign of C_Q means little. Q is 2.85783 for ²H, −25.58 for ¹⁷O, 772 for ¹¹⁵In, 107 for ⁷¹Ga and 122 for ⁶⁷Zn, in mb (Pyykkö, Mol. Phys. 116, 1328, 2018), the last good to 8%. The cores are frozen, so their polarisation is left out. The atoms described are any H, any hydroxyl's O, the nearest metal to any H on metal and, where electrons are trapped, the nearby metal or pair of metals whose spheres gain most s electrons in r²SCAN. Beside an H, those must also match the metals that hold the electrons in our DFT code. If that leaves no O or no metal, the most changed one is added, which is that within 4 Å whose 1s level the defect moves most, up or down. In, Ga and Zn count as bonded to O within 2.65, 2.35 and 2.5 Å, and to H within 2.45, 2.2 and 2.25, and H to O within 1.3.", "film's_making": "The film is modelled by 8 cubic, periodic and stoichiometric cells of 180 atoms, with no surface and no hydrogen of their own. A learned potential cooled each from a melt, at 10 K/ps from 1,900 to 700 K, at no pressure. r²SCAN relaxed the cells to zero pressure, though a cube keeps a shear stress of about 1 GPa, and aged them: it put a vacancy (neutral, and +2) or a proton at each O, or a hydride beside each metal atom, relaxed, undid that and relaxed again, and kept any form that was over 0.04 eV lower with no O–O or metal–metal bond. A wider search can still find lower ones. A sputtered or ALD film isn't made so, and its structure may differ.", "known_errors": "Against PySCF's r²SCAN with all electrons in 11 small molecules, the gradients at In, Ga and Zn were on average 10 to 12% too small with the usual potentials, and 2 to 4% with semicore ones, which free the next s and p shells. With either they were about 4% too small at O, and 3% too large at H. In four cells of amorphous InGaZnO₄, semicore potentials raised In's by 10%, Ga's by 9% and Zn's by 4%. No value here is corrected for that. In five defects' cells with the usual potentials, a cutoff of 600 eV or four k-points moved an element's in r²SCAN by under 1% on average. No larger cell was tried, and no second code has repeated a film.", "lab_check": "Against seven measured couplings of Zn, Ga and O in crystalline oxides and hydroxides, r²SCAN's median miss was 20%, which misses our bar of 15%, LAK's 20% and HSE06's 18%. r²SCAN's were 20 to 26% too small at three Ga, 43% at the one Zn, and up to 17% too large at three O. With semicore potentials, which we tried afterwards, its median miss was 18%. We found none at In or H, or in a film.", "series": "Quadrupole couplings: oxygen vacancies in amorphous In–Ga oxide (In:Ga = 1:1)", "cell": {"name": "cell 5, site 125", "atoms_with_no_defect": "In36 Ga36 O108", "side_Å": 13.21, "film's_density_g/cm³": 6.02}, "charge": "0", "metals_about_the_vacant_site_in_the_perfect_film": "InGa2", "atoms_within_4_Å_of_the_defect_or_described_below,_by_their_numbers_in_this_cell,_xyz_in_Å": "the vacant site: 0.00 0.00 0.00; In 5: 0.34 -0.48 -1.18; Ga 48: -0.71 1.41 0.19; O 153: 1.91 -1.79 -0.92; O 176: -0.81 1.88 1.96; O 177: -2.46 1.27 -0.64; O 165: 0.13 2.87 -0.56; O 98: 1.62 0.83 -2.32; O 132: 1.30 -0.28 2.72; O 168: -1.08 -0.57 -2.80; O 145: -1.70 -0.62 2.58; O 75: -2.10 -2.56 0.39; O 105: 3.18 1.30 0.25; In 29: 2.14 2.47 -1.15; Ga 60: -2.29 0.81 -2.48; O 77: 0.36 -2.73 2.14; Ga 62: -3.05 -1.13 1.32; In 7: 1.04 1.69 3.12; In 3: 3.61 -0.49 -0.77; Ga 53: -0.65 -3.61 0.88; Ga 46: -0.06 -1.33 3.59; Ga 63: -2.25 1.38 3.00", "about_this_form": ["The film doesn't go back once this defect is undone, so its changes include a lasting rearrangement."], "nuclei": [{"nucleus": "¹⁷O of atom 132", "is": "the most changed O within 4 Å", "neighbours_(and_how_many_O_each_metal_has)": "Ga at 1.92 Å (6 O), In at 2.03 Å (4 O), In at 2.20 Å (6 O)", "from_the_defect_Å": 3.03, "in_the_perfect_film": "Ga at 1.83 Å (4 O), In at 2.03 Å (5 O), In at 2.24 Å (6 O)", "moved_from_there_Å": 0.16, "in_the_perfect_film_in_r²SCAN": {"C_Q_MHz": 5.4, "η": 0.58}, "C_Q_MHz": {"r²SCAN": 6.12, "LAK": 5.69, "HSE06": 6.34}, "η": {"r²SCAN": 0.83, "LAK": 0.83, "HSE06": 0.85}}, {"nucleus": "¹¹⁵In of atom 5", "is": "a metal with a share of the trapped electrons", "neighbours": "O at 2.06, 2.15 and 2.15 Å; nearest metal Ga at 2.57 Å", "from_the_defect_Å": 1.32, "in_the_perfect_film": "O at 2.08, 2.08, 2.08, 2.16 and 2.18 Å; nearest metal In at 3.30 Å", "moved_from_there_Å": 0.84, "s_electrons_gained_in_r²SCAN": 0.17, "in_the_perfect_film_in_r²SCAN": {"C_Q_MHz": -183, "η": 0.74}, "C_Q_MHz": {"r²SCAN": -314, "LAK": -323, "HSE06": -339}, "η": {"r²SCAN": 0.8, "LAK": 0.77, "HSE06": 0.77}}, {"nucleus": "⁷¹Ga of atom 48", "is": "a metal with a share of the trapped electrons", "neighbours": "O at 1.83, 1.85 and 1.94 Å; nearest metal In at 2.57 Å", "from_the_defect_Å": 1.59, "in_the_perfect_film": "O at 1.79, 1.85, 1.85 and 1.89 Å; nearest metal Ga at 2.92 Å", "moved_from_there_Å": 0.25, "s_electrons_gained_in_r²SCAN": 0.07, "in_the_perfect_film_in_r²SCAN": {"C_Q_MHz": -15.6, "η": 0.77}, "C_Q_MHz": {"r²SCAN": 18.8, "LAK": 19.3, "HSE06": 19.3}, "η": {"r²SCAN": 0.67, "LAK": 0.74, "HSE06": 0.7}}], "other_atoms_within_4_Å": {"columns": "the atom (and its neighbours), its distance from the defect in Å, C_Q in MHz in the perfect film in r²SCAN, the same here in r²SCAN, LAK and HSE06, and η here in r²SCAN", "rows": ["O 153 (In2Ga) 2.78 5.97 5.27 4.88 5.57 0.22", "O 176 (InGa2) 2.83 5.64 5.61 5.28 5.81 0.35", "O 177 (Ga3) 2.84 6.09 5.75 5.39 5.95 0.27", "O 165 (In2Ga) 2.93 5.13 5.03 4.69 5.26 0.44", "O 98 (In3) 2.95 5.68 4.57 4.29 4.78 0.33", "O 168 (In2Ga) 3.06 5.40 6.09 5.75 6.29 0.24", "O 145 (Ga4) 3.16 3.72 -4.14 -4.02 -4.22 0.09", "O 75 (Ga3) 3.34 5.23 5.03 4.63 5.26 0.48", "O 105 (In3) 3.44 5.71 5.14 4.72 5.46 0.67", "In 29 (6 O, was 5 O) 3.46 184 257 254 268 0.76", "Ga 60 (4 O) 3.47 15.1 -9.8 -9.9 -10.2 0.99", "O 77 (In2Ga2, was InGa2) 3.49 4.88 -2.76 2.57 -2.91 0.97", "Ga 62 (5 O, was 4 O) 3.51 -26.0 -19.9 -20.2 -20.9 0.64", "In 7 (4 O, was 5 O) 3.70 208 259 257 278 0.78", "In 3 (5 O) 3.73 84 94 -94 100 1.00", "Ga 53 (4 O) 3.77 -7.1 9.5 9.5 9.8 0.75", "Ga 46 (6 O, was 4 O) 3.82 -9.2 8.9 8.9 9.2 0.70", "Ga 63 (5 O) 4.00 -12.1 -14.9 -15.1 -15.5 0.85"]}, "run_times": ["r²SCAN ground state, with core levels and field gradients, in VASP, 2 runs (179 to 180 atoms): 792 to 938 s each on 16 vCPUs (Intel Xeon).", "LAK ground state, with core levels and field gradients, in VASP (179 atoms): 877 s on 16 vCPUs (AMD EPYC).", "HSE06 ground state, with core levels and field gradients, in VASP (179 atoms): 3,826 s on 16 vCPUs (AMD EPYC)."]}